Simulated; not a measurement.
{"formula": "C16H16N4", "space_group": "P-1", "property": "Bader charges", "method": {"name": "r²SCAN+rVV10, with Bader's analysis of the density", "program": "our DFT code", "known_error": "In our tests on over 100 crystals, our DFT code's and VASP's mean charges of an element differed by 0.01 e in the median, and by about 0.3 e at most, in perchlorates, where our DFT code's match a calculation with all the electrons."}, "notes": ["Sites are numbered by element in the order of the structure's list, and are given only where an element's atoms differ by 0.05 e or more.", "A Bader charge is not an oxidation state: in a salt it's usually smaller, and in an alloy it also counts how the atoms share the space.", "Our own script averages the atoms' charges, and gives any maximum of the density on a bond between two like atoms of a non-metal or metalloid to those atoms.", "The remaining notes are on the crystal's structure and ground state.", "In a crystal of molecules, the gap in r²SCAN+rVV10 was typically 35 to 45% narrower than by G₀W₀ in our tests."], "structure": {"cell": {"a": 6.304, "b": 8.922, "c": 11.597, "alpha": 93.12, "beta": 89.19, "gamma": 93.72}, "sites": [["C", "2i", 0.0006, 0.1961, 0.1896], ["C", "2i", 0.0106, 0.6853, 0.6031], ["C", "2i", 0.0704, 0.2292, 0.4974], ["C", "2i", 0.0872, 0.5212, 0.1993], ["C", "2i", 0.0974, 0.5463, 0.86], ["C", "2i", 0.1304, 0.9288, 0.7624], ["C", "2i", 0.1362, 0.2778, 0.2915], ["C", "2i", 0.1413, 0.1269, 0.1028], ["C", "2i", 0.1438, 0.6996, 0.87], ["C", "2i", 0.1442, 0.6671, 0.2228], ["C", "2i", 0.2405, 0.4528, 0.9078], ["C", "2i", 0.2465, 0.4199, 0.2424], ["C", "2i", 0.2969, 0.1709, 0.3353], ["C", "2i", 0.3019, 0.2021, 0.466], ["C", "2i", 0.3465, 0.6874, 0.2897], ["C", "2i", 0.3822, 0.5265, 0.3259], ["H", "2i", 0.0011, 0.4362, 0.416], ["H", "2i", 0.0209, 0.8789, 0.4976], ["H", "2i", 0.0537, 0.2898, 0.5811], ["H", "2i", 0.0561, 0.7597, 0.1964], ["H", "2i", 0.1783, 0.7156, 0.6208], ["H", "2i", 0.2411, 0.0532, 0.3166], ["H", "2i", 0.3239, 0.8802, 0.9409], ["H", "2i", 0.3615, 0.11, 0.5116], ["H", "2i", 0.3453, 0.3829, 0.1687], ["H", "2i", 0.3248, 0.5152, 0.4147], ["H", "2i", 0.3338, 0.7666, 0.3646], ["H", "2i", 0.4045, 0.3028, 0.4882], ["H", "2i", 0.4071, 0.708, 0.9743], ["H", "2i", 0.4512, 0.187, 0.2923], ["H", "2i", 0.4782, 0.733, 0.2371], ["H", "2i", 0.4504, 0.4986, 0.6764], ["N", "2i", 0.2297, 0.0261, 0.7219], ["N", "2i", 0.2507, 0.0691, 0.0362], ["N", "2i", 0.3105, 0.767, 0.9261], ["N", "2i", 0.3612, 0.3762, 0.945]], "relaxed_in": "r²SCAN+rVV10", "starting_structure": "a measured one from the Crystallography Open Database"}, "values": {"mean_charges_e": {"C": 0.24, "H": 0.08, "N": -1.28}, "charges_of_unlike_sites_e": {"C1": 0.21, "C2": -0.01, "C3": 0.01, "C4": -0.05, "C5": 0.15, "C6": 0.97, "C7": 0.05, "C8": 0.99, "C9": 0.57, "C10": -0.04, "C11": 0.91, "C12": 0.03, "C13": 0.0, "C14": 0.02, "C15": 0.02, "C16": 0.01, "H1": 0.01, "H2": 0.0, "H3": 0.03, "H4": 0.06, "H5": 0.0, "H6": 0.0, "H7": 0.49, "H8": 0.03, "H9": 0.03, "H10": 0.0, "H11": 0.01, "H12": -0.01, "H13": 0.51, "H14": 0.02, "H15": 0.06, "H16": 0.01, "N1": -1.22, "N2": -1.25, "N3": -1.32, "N4": -1.31}, "mean_basin_volumes_Å3": {"C": 8.5, "H": 6.4, "N": 20.1}}, "ground_state": {"method": "r²SCAN+rVV10", "program": "our DFT code", "energy_above_hull_meV_per_atom": 236, "magnetic_order": "none"}, "run_times": {"this_property": ["Our DFT code, r²SCAN+rVV10 single point with Bader charges (72 atoms, 72 k-points): 63 s on 16 vCPUs (Intel Xeon)."]}}